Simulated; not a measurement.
{"series": "The residual resistivity of Al3Zr (D023) with O between the sites", "what_changes": "their number", "about": "These values are gathered from the members' own records, and the series may have further members that aren't given here. A pair of members is compared in the methods that have both. The methods disagree on it if two put it in opposite orders, each by more than any stated margin, and it's otherwise too close to tell if one is within that margin. Signs are counted likewise. A percentage is null where the mean size is within the margin. Agreement between methods doesn't show that they're right.", "quantities": [{"quantity": "the residual resistivity, in µΩ·cm", "methods_and_checks": ["The Kubo–Greenwood formula on plane-wave DFT in VASP, with our own extrapolation from an added scattering rate η to none, in three random supercells of about 200 sites, with their atoms at rest after relaxations by a learned potential and then PBEsol. That potential alone chose the place between the sites. The cells' scatter leaves a value unsure by several per cent or more, in all the methods alike, so close members' order is unsure. We didn't calculate whether a crystal would hold so much disorder. We compared about 680 of our results with about 3 defects for each 100 sites, in PBEsol, with the dilute limit by another method and program, which they needn't match exactly. In hosts with ample carriers, about 530 defects with no spin gave a median of 0.99 times that limit, with four fifths between 0.78 and 1.22 times, and all between 0.3 and 2.5. Another 70 weak scatterers, whose limit is under 5 µΩ·cm, gave 0.8 to 2.3 times, and 34 that were run with spin 0.2 to 1.9. In semimetals and other hosts with few carriers, 46 gave 0.1 to 3.3 times. That leaves out the cases that we call unresolved and ten whose guests lay in another place, and no larger amount was compared. The functionals share these errors, so their spread is no bound on them. This method narrowly passed its lab check on crystals. r²SCAN (or PBEsol, for three with moments) was off by a factor of 1.32 on average, where our limit for passing is 1.35, against the measured residual resistivities of 21 crystals with 2 to 26% of vacancies or solutes. It gave 0.6 to 1.3 times the measured value, but 3.5 times for one nitride whose perfect crystal is unstable. It put in the right order all ten pairs that differ only in amount, and whose measured values differ by over 20%. None had interstitials or exchanged atoms, and none was of NiAl, TiN, Ru, Mo, Rh or Ir."], "members": [{"member": "2.9 for each 100 of all its sites", "r²SCAN": 84.0, "PBEsol": 84.2, "LDA": 84.6}, {"member": "5.8 for each 100 of all its sites", "r²SCAN": 142.0, "PBEsol": 140.0, "LDA": 140.0}, {"member": "12.0 for each 100 of all its sites", "r²SCAN": 203.0, "PBEsol": 195.0, "LDA": 195.0}], "agreement": {"margin": 2.0, "all methods": {"on_each_member's_sign": {"agree": 3, "disagree": 0}, "on_each_pair's_order": {"agree": 3, "disagree": 0}}, "PBEsol against r²SCAN": {"on_each_member's_sign": {"agree": 3, "disagree": 0}, "on_each_pair's_order": {"agree": 3, "disagree": 0}, "mean_difference": -3.27, "mean_absolute_difference_as_percent_of_the_mean_size": 2.4, "mean_absolute_difference_in_changes_between_members_as_percent_of_their_mean_size": 6.9}, "LDA against r²SCAN": {"on_each_member's_sign": {"agree": 3, "disagree": 0}, "on_each_pair's_order": {"agree": 3, "disagree": 0}, "mean_difference": -3.13, "mean_absolute_difference_as_percent_of_the_mean_size": 2.5, "mean_absolute_difference_in_changes_between_members_as_percent_of_their_mean_size": 7.2}}}]}